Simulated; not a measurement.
{"formula": "V2Ni9Cu", "space_group": "P4/mmm", "property": "Bader charges", "method": {"name": "r²SCAN, with Bader's analysis of the density", "program": "our DFT code", "known_error": "In our tests on over 100 crystals, our DFT code's and VASP's mean charges of an element differed by 0.01 e in the median, and by about 0.3 e at most, in perchlorates, where our DFT code's match a calculation with all the electrons."}, "notes": ["Sites are numbered by element in the order of the structure's list, and are given only where an element's atoms differ by 0.05 e or more.", "A Bader charge is not an oxidation state: in a salt it's usually smaller, and in an alloy it also counts how the atoms share the space.", "Our own script averages the atoms' charges, and gives any maximum of the density on a bond between two like atoms of a non-metal or metalloid to those atoms.", "Electrons between the atoms, as in an electride, count as an atom's unless the density has a maximum there."], "caution": "The crystal's structure or ground state is in some doubt; see the notes after the results.", "structure": {"cell": {"a": 3.513, "c": 10.486}, "sites": [["V", "2g", 0, 0, 0.326], ["Ni", "1c", 0.5, 0.5, 0], ["Ni", "2e", 0, 0.5, 0.5], ["Ni", "2h", 0.5, 0.5, 0.3355], ["Ni", "4i", 0, 0.5, 0.17], ["Cu", "1a", 0, 0, 0]], "relaxed_in": "r²SCAN", "starting_structure": "a calculated one from the Alexandria database"}, "values": {"mean_charges_e": {"V": 1.16, "Ni": -0.26, "Cu": 0.02}, "charges_of_unlike_sites_e": {"Ni1": -0.03, "Ni2": -0.36, "Ni3": -0.36, "Ni4": -0.22}, "mean_basin_volumes_Å3": {"V": 8.9, "Ni": 11.2, "Cu": 10.7}}, "ground_state": {"method": "r²SCAN", "program": "our DFT code", "energy_above_hull_meV_per_atom": 10, "magnetic_order": "ferromagnetic"}, "notes_on_the_results": {"notes": ["The remaining notes are on the crystal's structure and ground state.", "DFT often gives a metal weak moments that the real one lacks, so this one's may not be real."]}, "run_times": {"this_property": ["Our DFT code, r²SCAN single point with Bader charges (12 atoms, 726 k-points, spin-polarised): 71 s on 16 vCPUs (AMD EPYC)."]}}